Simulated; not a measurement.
{"material": "amorphous Ge₁₈Te₇₂Se₁₀", "nominal_atomic_percent": {"Ge": 18.0, "Se": 10.0, "Te": 72.0}, "how_its_cells_were_made": "A learned potential (a NEP) cooled 6 melts of about 100 atoms (starting temperature 1200 K) at 0.7 K/ps, under 0.3 GPa, and another, PET-MAD, annealed them. VASP, in r²SCAN+rVV10 without spin, then relaxed each glass's atoms and volume at 0 K. The melts were cooled under a load, which was chosen to bring six trial glasses near their measured densities. So fast a quench leaves more disorder than a real glass has, and the composition may really crystallise or unmix.", "cell": "Number 3 of 5. One cell's values scatter about the glass's.", "atoms_in_the_cell": {"Ge": 18, "Se": 10, "Te": 72}, "structure": {"method": "A learned potential's quench, last relaxed in r²SCAN+rVV10 by our DFT code.", "cubic_cell_side_angstrom": 15.21, "positions_angstrom": {"Ge": [[3.69, 4.35, 10.8], [15.14, 5.49, 9.52], [3.4, 1.76, 2.76], [7.34, 13.34, 2.52], [7.01, 0.84, 15.19], [9.05, 2.82, 12.82], [2.44, 14.56, 6.93], [12.83, 12.03, 8.08], [0.28, 15.03, 0.37], [0.24, 8.13, 4.37], [12.75, 15.02, 12.91], [0.23, 9.39, 8.12], [10.7, 5.34, 13.83], [6.44, 10.48, 4.78], [13.61, 7.34, 14.89], [3.19, 0.48, 10.26], [3.88, 12.21, 9.9], [14.58, 2.37, 11.08]], "Se": [[5.9, 14.25, 14.0], [6.28, 12.83, 4.7], [12.32, 1.39, 11.27], [13.47, 3.84, 9.38], [15.12, 15.11, 13.24], [4.39, 9.6, 3.82], [10.67, 2.94, 14.55], [9.53, 4.79, 11.66], [2.8, 13.65, 11.43], [13.77, 13.42, 6.33]], "Te": [[0.3, 6.16, 12.06], [10.06, 6.77, 8.61], [6.03, 4.09, 9.69], [14.24, 9.69, 13.61], [12.81, 2.26, 5.12], [4.34, 3.97, 1.26], [5.61, 0.44, 9.13], [15.1, 4.41, 5.61], [1.79, 6.69, 5.9], [9.75, 14.5, 3.62], [0.05, 12.57, 1.29], [13.81, 7.35, 8.2], [12.12, 12.67, 12.03], [8.92, 14.31, 14.62], [3.6, 6.21, 12.67], [7.28, 4.91, 3.32], [8.4, 0.74, 7.09], [3.25, 5.54, 3.48], [6.38, 6.56, 12.68], [10.1, 9.52, 8.96], [12.4, 9.2, 11.49], [6.31, 0.79, 2.52], [9.69, 2.24, 8.95], [11.62, 14.9, 0.11], [0.8, 3.44, 2.55], [3.12, 12.1, 7.38], [9.46, 3.25, 3.52], [14.77, 11.34, 9.7], [8.81, 0.75, 11.2], [10.26, 8.58, 13.11], [12.55, 8.48, 1.94], [4.69, 0.63, 6.51], [10.81, 13.05, 9.33], [11.25, 12.31, 2.94], [6.33, 6.84, 9.88], [6.01, 9.78, 0.11], [6.48, 12.44, 10.09], [12.79, 11.95, 14.79], [6.35, 9.85, 7.3], [6.53, 10.05, 11.6], [14.06, 1.56, 1.7], [3.05, 10.0, 11.01], [3.66, 11.11, 14.88], [6.76, 3.18, 14.07], [1.25, 9.2, 2.23], [13.41, 0.59, 7.26], [8.82, 6.6, 6.17], [3.64, 3.34, 5.32], [1.79, 3.58, 15.0], [1.38, 14.98, 4.56], [4.49, 13.45, 0.98], [8.8, 10.93, 12.92], [1.12, 0.8, 8.67], [2.59, 8.52, 8.76], [1.04, 7.14, 0.45], [10.74, 4.05, 5.93], [2.75, 0.7, 0.14], [13.59, 6.42, 3.82], [2.35, 12.74, 3.24], [0.01, 10.39, 5.68], [8.58, 9.28, 3.89], [11.9, 9.93, 6.84], [8.66, 6.35, 0.36], [9.9, 13.72, 6.46], [6.06, 7.15, 6.66], [6.3, 3.93, 5.81], [5.14, 7.98, 2.04], [2.24, 4.59, 8.67], [3.1, 2.21, 12.16], [10.69, 6.3, 2.18], [9.26, 10.83, 1.73], [14.21, 4.04, 13.28]]}}, "density": {"method": "The volume that VASP's r²SCAN+rVV10 gave after the learned potential's quench.", "known_error": "It was about 4% under the measured density in 32 chalcogenide glasses and films.", "g_per_cm3": 5.33}, "thermal_conductivity": {"method": "Calculated by the harmonic theory of Allen and Feldman, in r²SCAN+rVV10 without spin, by our plane-wave PAW DFT code. That relaxed the cell's atoms again at its volume, to 0.003 eV/Å, and found its force constants by perturbation theory, at 300 eV and Γ. They were interpolated to 4×4×4 wavevectors, with the long-ranged forces of the Born charges. A mode's diffusivity sums its couplings to the others by the heat flux, and we gave that sum's delta function a Gaussian's standard deviation of 0.27 meV, which is four spacings of the lower half of the modes. The modes have Bose–Einstein statistics, and the structure is frozen at every temperature. Anharmonicity, the long free paths of sound waves, any electrons' heat and a film's interfaces are left out.", "known_error": "It usually reads low, and it failed its check on changes. For about 35 chalcogenide glasses and films at room temperature, it gave a median of about 0.75 of the measured value, and 0.6 to 1.15 for eight in ten. Most bulk selenides read about 0.7, as did Ge₂Sb₂Te₅, the best-measured film, while one laboratory's films and two Te-rich glasses mostly read high. It followed the changes among bulk Ge–Ga–Se glasses, but among like tellurides it did worse than assuming none. Other temperatures are unchecked, and many such glasses soften or crystallise below 600 K.", "at_300_k_w_per_m_k": 0.131, "along_x_y_and_z_at_300_k_w_per_m_k": [0.132, 0.134, 0.128], "by_temperature_w_per_m_k": {"100 K": 0.125, "150 K": 0.129, "200 K": 0.13, "250 K": 0.131, "300 K": 0.131, "400 K": 0.132, "500 K": 0.132, "600 K": 0.132}}, "dielectric_response": {"method": "Perturbation theory in r²SCAN+rVV10 by our DFT code, on one shifted k-point, with the ions' part from the harmonic modes at Γ. One soft mode can dominate that part in a cell.", "known_error": "These weren't checked against measurements, and defect levels in a quenched cell's gap can inflate them. In 99 chalcogenide cells the electronic constant was a median 6% above that of a method in VASP, and the static one 9%. In this cell, the program warned that the k-points may be too few for this response.", "electronic_dielectric_constant": 17.1, "static_dielectric_constant": 39.5, "mean_born_charges_e": {"Ge": 2.33, "Se": -1.71, "Te": -0.35}}, "notes_on_the_results": {"remarks": ["One melt gave no relaxation. The relaxation stalled."]}, "run_times": ["r²SCAN+rVV10 relaxation, perturbation theory with a field and Allen–Feldman sums in our DFT code (100 atoms): 3,157 s on 16 vCPUs (AMD EPYC)."]}